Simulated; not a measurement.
{"formula": "Pb2Te3", "space_group": "C2/c", "property": "point defect", "of": {"defect": "Pb vacancy"}, "method": {"name": "HSE06 supercell at one k-point, with the atoms held where r²SCAN+rVV10 left them after a search in PBEsol, and corrected for its size", "program": "VASP 6.6.1, with our DFT code for the band gap and the permittivities, and pydefect 0.10.1 for the correction"}, "notes": ["Charges from +2 to −2 were calculated, in a supercell of 50 atoms whose images lie 11.7 Å apart. There, at one mean-value k-point, away from Γ, VASP relaxed eleven defect structures with PBEsol, and then, with r²SCAN+rVV10, the best at each charge that the defect held. A relaxation stops, often at its first step in the second functional, once it is predicted to gain under 4 meV more in the first or 8 meV in the second, and that gain is counted. One that runs out of steps may have up to 50 meV left. The size correction (after Kumagai and Oba) uses a static permittivity taken as 48 to 128 by axis. In our DFT code's perturbation theory with r²SCAN a polar vibration is too near zero in frequency to fix the permittivity, and that vibration is taken as real and very soft.", "The remaining notes are on the crystal's structure and ground state.", "The ground state's two gaps alone don't show whether spin–orbit coupling has inverted the bands.", "Without spin–orbit coupling, the gap in r²SCAN+rVV10 of a compound of Pb, Bi or Po can be far wider than the real one, as it is in PbTe and Bi₂Te₃.", "With spin–orbit coupling a gap in r²SCAN+rVV10 is usually too narrow, unless the bands are inverted, so it needn't be nearer the real one than the gap without."], "caution": "Some of these results are doubtful; see the notes after them.", "values": {"host_band_gap_eV": 0.82, "stable_charges": null, "transition_levels": [{"charges": "0/-1", "above_valence_band_eV": null, "below_conduction_band_eV": null}, {"charges": "-1/-2", "above_valence_band_eV": null, "below_conduction_band_eV": null}]}, "structure": {"cell": {"a": 10.851, "b": 6.929, "c": 9.531, "beta": 108.24}, "sites": [["Pb", "8f", 0.1175, 0.1962, 0.1204], ["Te", "4e", 0, 0.8515, 0.25], ["Te", "8f", 0.166, 0.4003, 0.4332]], "relaxed_in": "r²SCAN+rVV10", "starting_structure": "a calculated one from the Alexandria database"}, "ground_state": {"method": "r²SCAN+rVV10", "program": "our DFT code", "energy_above_hull_meV_per_atom": 78, "magnetic_order": "none"}, "notes_on_the_results": {"notes": ["VASP then ran HSE06 on one of the defect's structures and on the perfect cell, with the atoms held. Those are the states that were stable in r²SCAN or might become so, and the hybrid hasn't tested any other charge. The valence-band top is the perfect cell's highest level, moved by r²SCAN's step from its k-point to the true top, and the gap of 0.8 eV is HSE06's by our DFT code. These values leave out spin–orbit coupling, which narrows the ground state's gap by 0.33 eV.", "As the Fermi level rises through the gap, the defect's charge seems to go from 0 to −1, then −2. (0/−1) isn't settled: at a charge of 0, a further hole may well be held like the one before it, but this method can't show by how much. (−1/−2) isn't settled: at a charge of −1, its hole might trap itself in so polar a crystal, and no distortion that would trap it was calculated. It isn't known whether the defect can turn positive.", "Counting from the valence-band top, the study from r²SCAN+rVV10's energies, in the same gap, has (0/−1) not settled; (−1/−2) not settled. Not all of that study's levels are settled.", "At a charge of −2, its 6 nearest Te (at first 3.14 to 3.44 Å away) move by up to 0.3 Å outwards and 0.2 Å inwards, and 4 atoms have between them formed 2 Te–Te bonds of 3.24 to 3.31 Å.", "The study in r²SCAN has these doubts, which the hybrid hasn't tested. Two or more of the vacancy's holes can bond the anions around it in many ways, and the search began from few of those. In our tests on cations' vacancies a wider one lowered some states by over 1 eV, and changed the stable charges of 25 of 38, mostly by adding a positive one low in the gap. So at the charges that hold that many holes the energy may be too high, and a stable charge or a level may be missing or wrong."], "on_the_method": {"known_error": "This sort of defect wasn't checked systematically, but donors' levels deeper than 0.1 eV were 0.3 eV from measured ones on average, and anion vacancies' 0.5 eV."}}, "run_times": {"this_property": ["Our DFT code, r²SCAN single point, 2 runs (10 atoms): 8 s (30 k-points) and 19 s (120 k-points) on 4 vCPUs (AMD EPYC).", "Our DFT code, r²SCAN single point with band energies, 3 runs (10 atoms, 72 k-points): from 9 s (bands at 44 k-points) to 14 s (bands at 130 k-points) on 16 vCPUs (AMD EPYC), summing to 32 s.", "Our DFT code, r²SCAN single point with band energies (10 atoms, 72 k-points, bands at 21 k-points): 14 s on 4 vCPUs (AMD EPYC).", "Our DFT code, HSE06 single point with band energies (10 atoms, 48 k-points, bands at 9 k-points): 3.7 min on 16 vCPUs (AMD EPYC).", "Our DFT code, r²SCAN single point with band energies (10 atoms, 63 k-points, bands at 4 k-points): 14 s on 4 vCPUs (AMD EPYC).", "Our DFT code, r²SCAN DFPT Γ-point phonons, permittivity and Born charges with their ground state (10 atoms, 120 k-points, further k-points of its own for the field's response): 3.3 min on 16 vCPUs (AMD EPYC).", "Our DFT code, r²SCAN DFPT Γ-point phonons with their ground state (10 atoms, 486 k-points): 3.8 min on 16 vCPUs (AMD EPYC).", "pydefect, finite-size charge corrections, 10 runs: 2 to 3 s each on 4 vCPUs (AMD EPYC), summing to 23 s.", "Its runs, timed or not, include those on the perfect crystal, and the semilocal search for the defect's structures."]}}